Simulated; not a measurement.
{"formula": "La2Te2S", "space_group": "Cmc2_1", "property": "lattice thermal conductivity", "of": {"temperature_K": 300}, "method": {"name": "the phonons' Boltzmann equation with three-phonon, four-phonon and isotope scattering, and wave-like tunnelling between branches, on forces from r²SCAN+rVV10", "program": "The DFT code, phono3py 4.13 and FourPhonon 1.3, with our own scripts for the force constants", "known_error": "In our test of r²SCAN near 300 K on 44 crystals that are bonded in three dimensions, it lay typically 13% above single crystals' measured values and 50% above polycrystals', and one in ten was off by a factor of 2."}, "notes": ["Te and S are ordered here on sites with like surroundings, over which a real sample may mix them at random. The conductivity is the ordered model's. Scattering by disorder is left out, so the disordered alloy's may be several times lower, above all where it mixes unlike masses.", "The conductivity is a mean over directions, for the perfect lattice as it is at 0 K, whether or not that survives to this temperature.", "The force constants were fitted to the forces in 142 randomly displaced supercells, with Born charges found by perturbation theory with r²SCAN.", "The strongest bonds set the cubic forces' share, which says little of a loosely held atom.", "The carriers' medians are weighted by the heat that each mode carries, and that of the free path needn't be the product of the other two. These medians follow whichever modes still carry the heat, so more scattering can raise them.", "Branches are counted from the lowest at each wavevector.", "The phonons' mesh has 810 wavevectors, and a listed mode's share of the heat is that of all its equivalent wavevectors together. The modes nearest Γ also stand for the longer waves that the mesh misses, so their shares, and those of the lowest frequencies, depend on the mesh.", "Tunnelling between branches is in the conductivity, and is left out of the shares of the heat and of the medians.", "An element's sites are numbered in the order in which the structure lists them.", "Wavevectors q are in the reciprocal axes of the conventional cell. After ≡ comes the shortest equivalent one.", "The values leave out spin–orbit coupling.", "The remaining notes are on the crystal's structure and ground state.", "The gap in r²SCAN+rVV10 is typically 20 to 30% too narrow, by our tests.", "With spin–orbit coupling a gap in r²SCAN+rVV10 is usually too narrow, so it needn't be nearer the real one than the gap without."], "structure": {"cell": {"a": 4.541, "b": 17.77, "c": 8.223}, "sites": [["La", "4a", 0, 0.0514, 0], ["La", "4a", 0, 0.3228, 0.0772], ["Te", "4a", 0, 0.3023, 0.4709], ["Te", "4a", 0, 0.4501, 0.8037], ["S", "4a", 0, 0.0955, 0.6607]], "relaxed_in": "r²SCAN+rVV10", "starting_structure": "a calculated one from the Alexandria database"}, "values": {"conductivity_W_per_m_K": 1.7, "conductivity_by_axis_W_per_m_K": {"a": 2.1, "b": 1.4, "c": 1.7}, "isotopically_pure_conductivity_W_per_m_K": 1.7, "conductivity_in_100_nm_grains_W_per_m_K": 1.3, "conductivity_by_axis_within_one_100_nm_grain_W_per_m_K": {"a": 1.7, "b": 0.92, "c": 1.3}, "frequency_below_which_heat_is_carried_in_100_nm_grains_cm-1": {"50%": 49, "90%": 103}, "percent_of_heat_by_the_lowest_three_branches_in_100_nm_grains": 52, "lattice_thermal_diffusivity_mm2_per_s": 1.4, "isochoric_heat_capacity_MJ_per_m3_K": 1.2, "heat_carriers": {"median_free_path_nm": 17, "median_speed_km_per_s": 1.5, "median_lifetime_ps": 11, "percent_of_heat_capacity_that_carries_half_the_heat": 2.1}, "frequency_below_which_heat_is_carried_cm-1": {"50%": 37, "90%": 94}, "percent_of_heat_by_frequency_cm-1": {"0 to 20": 22, "20 to 40": 30, "40 to 60": 17, "60 to 80": 15, "80 to 100": 7, "100 to 120": 3, "over 120": 5}, "percent_of_heat_by_branch": {"1": 22, "2": 18, "3": 23, "4": 5, "5": 4, "6": 4, "7 to 30": 24}, "modes_that_carry_the_most_heat": [{"branch": 3, "at": "q = (1/15, 0, 0)", "equivalent_wavevectors": 2, "frequency_cm-1": 19, "speed_km_per_s": 3.8, "lifetime_ps": 52, "percent_of_heat": 2.5}, {"branch": 3, "at": "q = (0, 1/3, 0)", "equivalent_wavevectors": 2, "frequency_cm-1": 22, "speed_km_per_s": 3.5, "lifetime_ps": 42, "percent_of_heat": 2.2}, {"branch": 3, "at": "q = (0, 1/3, 1/9)", "equivalent_wavevectors": 4, "frequency_cm-1": 28, "speed_km_per_s": 3.3, "lifetime_ps": 30, "percent_of_heat": 2.1}, {"branch": 2, "at": "q = (1/15, 1/3, 1/9)", "equivalent_wavevectors": 8, "frequency_cm-1": 18, "speed_km_per_s": 1.9, "lifetime_ps": 50, "percent_of_heat": 2.1}, {"branch": 3, "at": "q = (0, 0, 1/9)", "equivalent_wavevectors": 2, "frequency_cm-1": 15, "speed_km_per_s": 3.2, "lifetime_ps": 71, "percent_of_heat": 2.0}, {"branch": 1, "at": "q = (1/15, 0, 1/9)", "equivalent_wavevectors": 4, "frequency_cm-1": 11, "speed_km_per_s": 1.7, "lifetime_ps": 120, "percent_of_heat": 1.9}, {"branch": 1, "at": "q = (1/15, 1/3, 0)", "equivalent_wavevectors": 4, "frequency_cm-1": 14, "speed_km_per_s": 1.8, "lifetime_ps": 81, "percent_of_heat": 1.8}, {"branch": 3, "at": "q = (1/15, 0, 1/9)", "equivalent_wavevectors": 4, "frequency_cm-1": 26, "speed_km_per_s": 3.7, "lifetime_ps": 21, "percent_of_heat": 1.6}], "heat_capacity_weighted_anharmonic_linewidth_percent_of_frequency": 1.3, "cubic_forces_at_classical_thermal_displacements_percent_of_harmonic": 19, "four_phonon_percent_of_heat_carrying_phonons_scattering": 7, "tunnelling_percent_of_conductivity": 6}, "ground_state": {"method": "r²SCAN+rVV10", "program": "dft", "energy_above_hull_meV_per_atom": 41, "magnetic_order": "none"}, "notes_on_the_results": {"notes": ["The conductivity would be 7% higher without four-phonon scattering, and 1% lower in the relaxation-time approximation.", "Our own correction for the longest sound waves, which phono3py's mesh samples poorly, gives 10% of the conductivity.", "The grains' walls are taken to scatter every phonon. The conductivity in grains includes 0.10 W/(m K) of tunnelling, which was calculated again with the walls' scattering added to the modes' widths. The values by axis within one grain include tunnelling.", "Tunnelling isn't calculated again for the mean values without four-phonon scattering and with one isotope of each element, but is held at 0.10 W/(m K).", "By the fitted force constants, the lowest optical mode at Γ is 58 cm⁻¹, moving the atoms mostly along c, with 56% of its kinetic energy on Te (42% on Te1 and 14% on Te2) and 42% on La (38% on La2); and the lowest mode of the waves that double the cell, at the zone-boundary point q = (1, 0, 0) ≡ (0, 1, 0), is 27 cm⁻¹, moving the atoms mostly along c, with 47% of its kinetic energy on Te (28% on Te2 and 19% on Te1) and 47% on La (32% on La1 and 15% on La2). Under 40 cm⁻¹ the fit can be off by tens of cm⁻¹, and can hide a weak instability. A mode can be low because its atoms are heavy, so these shares needn't show which atom is held most loosely.", "A separate calculation of its harmonic spectrum, by frozen waves, found no imaginary mode at its own wavevectors."]}, "run_times": {"this_property": ["Drawing of randomly displaced supercells: 1 s on 4 vCPUs (Intel Xeon).", "r²SCAN+rVV10 single point, 146 runs: from 5 s (40 atoms, 4 k-points) to 60 s (50 atoms, 2×2×2 k-mesh) on 16 vCPUs, summing to 40 min.", "r²SCAN DFPT permittivity and Born charges with their ground state (10 atoms, 48 k-points, further k-points of its own for the field's response): 1.9 min on 4 vCPUs (Intel Xeon 6975P-C).", "phono3py and FourPhonon, phonon Boltzmann transport with three-phonon scattering and randomly sampled four-phonon processes, after a fit of force constants to given forces (10 atoms, 810 three-phonon q-points): 3.8 min on 16 vCPUs (AMD EPYC).", "Together these used 12 vCPU-hours."]}}